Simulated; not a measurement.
{"formula": "Na2In2SiS6", "space_group": "Cc", "property": "second-order optical susceptibility", "method": {"name": "r²SCAN perturbation theory to third order, for the electrons at low frequency with the ions held", "program": "The DFT code, with our own scripts for the figures over directions", "known_error": "In our tests on 17 crystals with gaps over 1.5 eV in r²SCAN, a main entry was typically 15% from the one measured with infrared light and at worst 3 times it, in NaNO₂, and small entries were far rougher."}, "notes": ["The response has local fields but no excitons, and keeps r²SCAN's own gap, which is about 2.9 eV on its k-mesh, though a mesh can miss the band edges.", "d is half of χ⁽²⁾, in Voigt's notation with x along a, y along b and z normal to both. Symmetry, and Kleinman's at low frequency, gives the entries that aren't listed, and all change sign in the inverted crystal.", "A powder's d is Kurtz and Perry's root mean square over orientations, which ignores phase matching. The largest d is a size, without its sign.", "Miller's ratio is the powder's d over the cube of the mean linear susceptibility.", "The remaining notes are on the crystal's structure and ground state.", "The gap in r²SCAN is typically 20 to 30% too narrow, by our tests."], "structure": {"cell": {"a": 12.023, "b": 7.901, "c": 12.318, "beta": 108.26}, "sites": [["Na", "4a", 0, 0.0718, 0], ["Na", "4a", 0.2199, 0.2915, 0.6811], ["In", "4a", 0.0433, 0.4116, 0.3175], ["In", "4a", 0.3606, 0.0524, 0.0157], ["Si", "4a", 0.2978, 0.2176, 0.2592], ["S", "4a", 0.0235, 0.279, 0.4901], ["S", "4a", 0.2235, 0.0071, 0.3188], ["S", "4a", 0.2243, 0.2354, 0.079], ["S", "4a", 0.256, 0.4432, 0.3359], ["S", "4a", 0.421, 0.2045, 0.6333], ["S", "4a", 0.4841, 0.2181, 0.3083]], "relaxed_in": "r²SCAN", "starting_structure": "a measured one from the Crystallography Open Database"}, "values": {"powder_d_pm_per_V": 3.91, "largest_d_with_pump_and_harmonic_polarised_alike_pm_per_V": 7.51, "light_polarised_for_that_d": "at θ = 17° from z and φ = 0° from x", "d_pm_per_V": {"d33": -5.49, "d11": 4.22, "d13": -4.16, "d31": 2.12, "d32": 1.92, "d12": -0.97}, "refractive_indices_for_light_polarised": {"along b": 1.95, "at θ = 53° from z and φ = 0° from x": 2.037, "at θ = 37° from z and φ = 180° from x": 2.128}, "miller_ratio_pm_per_V": 0.124}, "ground_state": {"method": "r²SCAN", "program": "dft", "energy_above_hull_meV_per_atom": 0, "magnetic_order": "none"}, "run_times": {"this_property": ["r²SCAN DFPT Raman tensors and χ⁽²⁾ with their ground state (22 atoms, 32 k-points, further k-points of its own for the field's response): 6.0 min on 16 vCPUs (Intel Xeon)."]}}